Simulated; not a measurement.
{"formula": "PtS2", "space_group": "P-3m1", "property": "point defect", "of": {"defect": "As on S's site"}, "method": {"name": "r²SCAN+rVV10 supercell at one k-point, searched from several starting structures in PBEsol, corrected for its size, and set against HSE06's band edges", "program": "VASP 6.6.1, with our DFT code for the band edges and the permittivity, and pydefect 0.10.1 for the correction", "known_error": "Twenty-four acceptors' levels were 0.26 eV from measured ones on average, and mostly too deep; formation energies were 0.5 eV off for Schottky and Frenkel pairs, nearly all in halides, and a like calculation of neutral oxygen vacancies was 0.8 eV off."}, "notes": ["Charges from +1 to −1 were calculated, in a supercell of 54 atoms whose images lie 10.7 Å apart. There, at one mean-value k-point, away from Γ, VASP relaxed seven defect structures with PBEsol, and then, with r²SCAN+rVV10, the best at each charge that the defect held. A relaxation stops, often at its first step in the second functional, once it is predicted to gain under 4 meV more in the first or 8 meV in the second, and that gain is counted. One that runs out of steps may have up to 50 meV left. The size correction (after Kumagai and Oba) uses a static permittivity of 9.9 to 19.4 by axis.", "This method has missed carriers that trap themselves on low-spin Co in its oxides, so it may miss one on Pt here, and a level near a band edge may in truth be deeper.", "Only the nearest neighbours are listed, so longer bonds may be left out."], "caution": "Some of these results are doubtful; see the notes after them.", "structure": {"cell": {"a": 3.552, "c": 5.127}, "sites": [["Pt", "1a", 0, 0, 0], ["S", "2d", "1/3", "2/3", 0.2391]], "relaxed_in": "r²SCAN+rVV10", "starting_structure": "a measured one from the Crystallography Open Database"}, "values": {"host_band_gap_eV": 1.22, "stable_charges": [0, -1], "transition_levels": [{"charges": "0/-1", "above_valence_band_eV": 0.24, "below_conduction_band_eV": 0.98}], "formation_energy_with_fermi_level_at_valence_band_top_eV": {"0": 1.19, "-1": 1.43}, "formation_energy_with_fermi_level_in_mid_gap_eV": 0.82, "growth_for_these_energies": {"favours_the_defect": "most", "chemical_potentials_from_elements_at_0_K_eV": {"As": -0.31, "S": -0.08}, "in_equilibrium_with": ["solid PtAs₂ from the Materials Project"]}, "unpaired_electrons": {"0": 1, "-1": 0}}, "ground_state": {"method": "r²SCAN+rVV10", "program": "our DFT code", "energy_above_hull_meV_per_atom": 0, "magnetic_order": "none"}, "notes_on_the_results": {"notes": ["Aligned by the mean electrostatic potential, HSE06's valence-band top lies 0.21 eV below r²SCAN+rVV10's, and its conduction-band bottom 0.23 eV above r²SCAN+rVV10's, whose gap is 0.77 eV with the supercell's settings. These values leave out spin–orbit coupling, which widens the ground state's gap by 0.05 eV. Unless it is said below, a deep level stays put while those edges move, so its depth changes by that edge's shift.", "At a charge of 0 the hole has a wide orbital made of the band's own states, so that hole's energy is counted from the valence-band top, and moves with it from r²SCAN to HSE06.", "At a charge of −1, it has 3 Pt at 2.50 Å, where S had 3 Pt at 2.39 Å. At a charge of 0, with one unpaired electron and 40% of the atoms' spin on one As and three S, it has 3 Pt at 2.46 Å, where S had 3 Pt at 2.39 Å.", "The following capture's numbers are only for information, and aren't settled, since a carrier has a wide orbital, which so small a cell confines. At a charge of 0 the defect can capture an electron from the conduction-band bottom, which frees 0.98 eV. The atoms then move, by 2.1 amu^½ Å in mass-weighted distance, and give 0.06 eV to phonons, so the emission peaks at 0.92 eV. They relax too little within the cell for the phonons' energy to be told from noise, but by a classical estimate the band is 0.13 eV wide at half its height at 300 K. As it came, that energy is 26 meV, for a Huang–Rhys factor of 2.4, which is only for information. The two states' parabolas cross 3.5 eV up, which is the classical barrier to capture without light. Any error in HSE06's gap passes into these energies.", "With the Fermi level at the valence-band top, the formation energy is 1.21 eV at a charge of +1. By these runs that charge is never stable, and in a larger cell the defect may not keep it.", "The remaining notes are on the crystal's structure and ground state.", "At its size, the gap in r²SCAN+rVV10 is typically 20 to 40% too narrow, by our tests, and can be under half the real one."]}, "run_times": {"this_property": ["Our DFT code, r²SCAN single point, 2 runs (3 atoms): 2 s (240 k-points) and 7 s (864 k-points) on 4 vCPUs (Intel Xeon).", "Our DFT code, r²SCAN single point with band energies, 4 runs (3 atoms): from 2 s (384 k-points, bands at 4 k-points) to 11 s (450 k-points, bands at 232 k-points) on 4 vCPUs, summing to 23 s.", "Our DFT code, HSE06 single point with band energies (3 atoms, 288 k-points, bands at 3 k-points): 16 s on 16 vCPUs (AMD EPYC).", "Our DFT code, HSE06 single point (3 atoms, 288 k-points): 7 s on 16 vCPUs (AMD EPYC).", "Our DFT code, r²SCAN DFPT Γ-point phonons, permittivity and Born charges with their ground state (3 atoms, 450 k-points, 576-point k-mesh for the field's response in a reduced basis): 79 s on 4 vCPUs (AMD EPYC).", "pydefect, finite-size charge corrections, 8 runs: 2 to 3 s each on 4 vCPUs, summing to 18 s.", "Its runs, timed or not, include those on the perfect crystal, and any on an element, but not those behind its hull of competing phases."]}}